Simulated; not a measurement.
{"material": "amorphous Al₂₅Zn₉Te₆₆ oxide", "family": "optical oxide films and glasses", "design": {"base": "Te", "second": "Zn", "second_percent": 9, "third": "Al", "third_percent": 25, "fourth": null, "fourth_percent": 0}, "nominal_atomic_percent": {"Al": 8.98, "O": 64.09, "Te": 23.7, "Zn": 3.23}, "method": "One cell of this glass, which learned potentials quenched from the melt and DFT then relaxed. One cell's values scatter about the glass's. Springs kept the hot anions from pairing. So fast a quench leaves more disorder than a real glass has, and the composition may really crystallise or unmix. VASP then calculated the cells in r²SCAN+rVV10 at one k-point, without spin. A cell counts as relaxed if no force is over 0.15 eV/Å. A learned potential proposes how the ions follow a strain or a field, and directions in which it slides are pinned. That can leave one cell's modulus a fifth too high. The moduli are Voigt's averages, an upper bound. Neighbours are counted within 1.32 times the cation's usual distance to its three nearest anions, and their means are over the cations. The mean bond length averages each kind of bond's median. The formation energy is from the elements' crystals and molecules, whose runs had their own cutoff and k-meshes, with no correction. The electrons' responses are plain r²SCAN's. The spectrum is of independent electrons on a finer mesh, with the empty bands raised by HSE06's shift. Tauc's line is fitted where α is 30,000 to 200,000 per cm, and no gap is given where it ends well below the cells' lowest transitions. The index is at 633 nm, from ε∞ in a finite field, with that spectrum's dispersion.", "check_against_measurements": {"summary": "Against measurements on dense films and bulk glasses of oxides and oxynitrides, this method's mean error, and its root-mean-square error in a change, were: density 1% low and 5% (45 cases); Young's modulus 18% low and 21% (29 cases); index 1% high and 3% (34 cases); dielectric constant κ 3% low and 37% (76 cases); Tauc gap 13% low and 23% (31 cases, and 1 with no value). Over amorphous materials of all sorts, they were 1% high and 2% for 50 bond lengths, and 1% high and 13% for 53 coordination numbers. No formation energy or thermal conductivity was compared.", "properties": {"density": {"bar": "met", "least_change_taken_as_resolved": "12%"}, "Young's modulus": {"bar": "missed, with an error in a change of 21% (23% among films), against a bar of 11% and 64% for predicting no change", "least_change_taken_as_resolved": "26%"}, "refractive index": {"bar": "missed, with an error in a change of 4.1% among films, against a bar of 3.5% and 19% for predicting no change", "least_change_taken_as_resolved": "7%"}, "dielectric constant κ": {"bar": "missed, with an error in a change of 37% (45% among films), against a bar of 15% and 90% for predicting no change", "least_change_taken_as_resolved": "57%"}, "Tauc gap": {"bar": "missed, with an error in a change of 23%, against a bar of 9% and 39% for predicting no change", "least_change_taken_as_resolved": "26%"}, "mean bond length": {"bar": "missed, with an error in a change of 2.7% among films, against a bar of 2% and 22% for predicting no change", "least_change_taken_as_resolved": "4%"}, "mean coordination number": {"bar": "missed, with an error in a change of 13% (15% among films), against a bar of 10% and 69% for predicting no change", "least_change_taken_as_resolved": "17%"}}}, "atoms_in_the_cell": {"Al": 8, "O": 64, "Te": 24, "Zn": 4}, "density_g_per_cm3": 5.097, "youngs_modulus_gpa": 50.655, "mean_coordination": 3.972, "mean_bond_length_angstrom": 1.905, "formation_energy_ev_per_atom": -1.553, "static_dielectric_constant": 15.465, "refractive_index": 2.04, "tauc_gap_ev": 3.78, "bulk_modulus_gpa": 38.019, "shear_modulus_gpa": 19.819, "electronic_dielectric_constant": 3.952, "hse06_gap_between_levels_at_gamma_ev": 3.888, "failures": [], "structure_from_the_learned_potential": {"cubic_cell_side_angstrom": 11.253, "positions_angstrom": {"Al": [[7.64, 2.392, 4.299], [5.858, 3.178, 7.23], [0.638, 5.889, 7.833], [1.15, 4.583, 0.579], [4.342, 1.203, 9.071], [3.234, 2.149, 5.471], [1.87, 4.51, 3.699], [2.145, 2.114, 2.393]], "O": [[3.353, 8.433, 2.133], [3.968, 11.044, 8.143], [4.745, 6.357, 6.38], [7.855, 0.565, 4.552], [1.842, 6.195, 0.274], [1.036, 3.809, 10.267], [4.317, 3.129, 6.374], [7.123, 4.488, 7.216], [4.163, 5.457, 10.843], [4.235, 0.746, 5.128], [4.725, 0.741, 10.73], [9.812, 9.268, 8.671], [10.6, 0.755, 8.818], [6.289, 3.451, 3.748], [10.75, 2.4, 6.007], [1.415, 10.089, 9.183], [2.243, 6.389, 8.732], [5.151, 6.076, 3.601], [10.06, 2.666, 0.326], [7.613, 5.761, 2.85], [0.302, 5.181, 4.189], [0.679, 1.127, 1.862], [1.377, 3.763, 2.087], [3.325, 2.53, 1.096], [8.714, 3.777, 4.918], [1.903, 1.639, 6.583], [2.611, 5.977, 2.85], [9.32, 7.811, 11.116], [7.53, 1.182, 0.253], [4.84, 7.405, 9.072], [2.472, 2.829, 4.038], [1.843, 10.298, 6.156], [5.474, 10.378, 3.472], [2.847, 5.162, 5.15], [9.84, 9.219, 5.423], [10.264, 10.593, 10.887], [3.136, 2.462, 9.102], [5.959, 10.011, 0.911], [1.307, 10.058, 0.657], [7.186, 9.488, 5.479], [5.732, 3.271, 0.068], [10.398, 5.112, 6.893], [6.031, 7.552, 0.322], [7.106, 9.33, 9.451], [1.586, 4.315, 7.616], [10.017, 6.918, 2.645], [8.411, 2.401, 2.659], [4.946, 4.644, 8.331], [8.496, 11.24, 7.202], [3.053, 0.49, 2.723], [10.755, 5.206, 0.782], [10.282, 10.074, 2.514], [8.314, 4.759, 0.685], [5.835, 1.906, 8.487], [7.892, 9.242, 2.606], [1.066, 6.939, 6.475], [6.904, 5.476, 9.92], [6.946, 2.178, 6.076], [10.687, 6.639, 8.936], [8.154, 6.912, 5.323], [0.371, 0.5, 4.329], [8.494, 3.063, 9.425], [1.204, 7.93, 4.047], [4.313, 9.369, 5.997]], "Te": [[5.967, 5.418, 0.325], [9.514, 4.242, 10.482], [0.878, 10.632, 2.59], [3.056, 9.56, 7.414], [9.039, 11.006, 9.185], [8.436, 8.383, 6.406], [10.773, 8.181, 10.019], [1.747, 7.51, 2.12], [0.801, 0.023, 10.474], [11.123, 6.865, 4.984], [6.842, 0.164, 6.202], [3.153, 6.994, 10.224], [6.07, 8.83, 2.396], [3.771, 6.773, 4.764], [9.511, 5.113, 2.371], [6.188, 6.048, 8.081], [6.725, 5.193, 4.442], [9.079, 1.304, 1.306], [3.668, 10.49, 4.174], [5.008, 1.74, 1.064], [9.36, 3.541, 6.72], [5.567, 9.093, 10.395], [1.363, 2.777, 8.689], [0.325, 0.565, 6.201]], "Zn": [[9.426, 8.481, 1.647], [6.9, 2.329, 10.025], [3.446, 4.791, 7.069], [8.931, 10.233, 4.006]]}}, "structure_relaxed_by_dft": {"cubic_cell_side_angstrom": 11.413, "positions_angstrom": {"Al": [[7.79, 2.438, 4.375], [5.923, 3.172, 7.278], [0.618, 5.955, 7.964], [1.22, 4.656, 0.623], [4.443, 1.225, 9.167], [3.292, 2.132, 5.52], [1.959, 4.558, 3.728], [2.187, 2.12, 2.451]], "O": [[3.407, 8.54, 2.199], [4.078, 11.24, 8.207], [4.823, 6.4, 6.438], [8.01, 0.597, 4.623], [1.871, 6.289, 0.328], [1.164, 3.828, 10.492], [4.378, 3.114, 6.43], [7.088, 4.549, 7.288], [4.151, 5.555, 11.009], [4.294, 0.721, 5.165], [4.798, 0.732, 10.826], [9.989, 9.464, 8.769], [10.665, 0.889, 8.913], [6.439, 3.521, 3.844], [10.933, 2.392, 6.158], [1.474, 10.379, 9.433], [2.126, 6.568, 8.946], [5.247, 6.099, 3.683], [10.142, 2.701, 0.353], [7.708, 5.828, 2.868], [0.382, 5.24, 4.214], [0.673, 1.157, 2.033], [1.524, 3.815, 2.11], [3.333, 2.369, 1.086], [8.91, 3.768, 5.024], [1.944, 1.681, 6.626], [2.687, 6.075, 2.909], [9.534, 7.997, 11.24], [7.61, 1.317, 0.225], [4.796, 7.464, 9.22], [2.544, 2.857, 4.09], [1.949, 10.5, 6.262], [5.543, 10.538, 3.448], [2.929, 5.211, 5.195], [9.984, 9.27, 5.48], [10.405, 10.8, 10.995], [3.207, 2.465, 9.208], [6.082, 10.086, 0.873], [1.241, 10.255, 0.784], [7.374, 9.658, 5.501], [5.693, 3.297, 0.051], [10.597, 5.06, 7.046], [6.037, 7.603, 0.286], [7.121, 9.409, 9.572], [1.652, 4.395, 7.844], [10.113, 7.029, 2.573], [8.504, 2.427, 2.693], [4.893, 4.715, 8.426], [8.624, 0.018, 7.281], [3.007, 0.451, 2.872], [10.958, 5.199, 0.825], [10.389, 10.278, 2.57], [8.508, 4.944, 0.65], [5.926, 1.979, 8.605], [8.004, 9.413, 2.608], [1.071, 6.927, 6.549], [6.855, 5.497, 10.034], [7.038, 2.193, 6.145], [10.776, 6.802, 8.978], [8.23, 7.025, 5.432], [0.283, 0.435, 4.493], [8.579, 3.267, 9.604], [1.235, 7.971, 4.128], [4.417, 9.488, 6.111]], "Te": [[5.953, 5.553, 0.264], [9.717, 4.291, 10.672], [0.819, 10.814, 2.741], [3.179, 9.75, 7.492], [9.221, 11.203, 9.292], [8.555, 8.507, 6.467], [10.934, 8.327, 10.074], [1.819, 7.607, 2.183], [0.813, 0.053, 10.763], [11.343, 6.888, 5.038], [7.013, 0.179, 6.258], [3.139, 7.109, 10.381], [6.189, 9.006, 2.415], [3.875, 6.811, 4.831], [9.615, 5.238, 2.342], [6.173, 6.063, 8.163], [6.862, 5.266, 4.475], [9.126, 1.353, 1.31], [3.745, 10.631, 4.207], [5.072, 1.734, 0.987], [9.546, 3.516, 6.815], [5.604, 9.169, 10.518], [1.436, 2.845, 8.903], [0.395, 0.569, 6.356]], "Zn": [[9.583, 8.676, 1.634], [6.963, 2.527, 10.151], [3.465, 4.759, 7.094], [9.063, 10.351, 4.087]]}}, "run_times": ["melt and quench on the learned potential PET-MAD-S 1.6 (with VASP's single points, to correct its pressure), 6 runs (98 to 103 atoms): 4,804 to 7,958 s each on 4 vCPUs (AMD EPYC, Intel Xeon).", "r²SCAN+rVV10 relaxation in VASP, 6 runs (98 to 103 atoms): 884 to 2,756 s each on 16 vCPUs (AMD EPYC, Intel Xeon).", "r²SCAN response to a field in VASP, 4 runs (98 to 103 atoms): 716 to 1,842 s each on 16 vCPUs (AMD EPYC, Intel Xeon).", "r²SCAN+rVV10 force constants in VASP, 4 runs (98 to 103 atoms): 940 to 1,169 s each on 16 vCPUs (AMD EPYC, Intel Xeon).", "r²SCAN+rVV10 elastic constants in VASP, 6 runs (98 to 103 atoms): 1,829 to 2,573 s each on 16 vCPUs (AMD EPYC, Intel Xeon).", "HSE06 levels in VASP, 4 runs (98 to 103 atoms): 194 to 229 s each on 16 vCPUs (AMD EPYC).", "r²SCAN optical spectrum in VASP, 4 runs (98 to 103 atoms): 561 to 798 s each on 16 vCPUs (AMD EPYC, Intel Xeon)."]}